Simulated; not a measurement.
{"formula": "BaMg2Ag2", "space_group": "I4/mmm", "property": "Bader charges", "method": {"name": "r²SCAN, with Bader's analysis of the density", "program": "our DFT code", "known_error": "In our tests on over 100 crystals, our DFT code's and VASP's mean charges of an element differed by 0.01 e in the median, and by about 0.3 e at most, in perchlorates, where our DFT code's match a calculation with all the electrons."}, "notes": ["A Bader charge is not an oxidation state: in a salt it's usually smaller, and in an alloy it also counts how the atoms share the space.", "Our own script averages the atoms' charges, and gives any maximum of the density on a bond between two like atoms of a non-metal or metalloid to those atoms.", "Electrons between the atoms, as in an electride, count as an atom's unless the density has a maximum there.", "The remaining notes are on the crystal's structure and ground state.", "Another structure of this formula, one from OQMD in space group I4/mmm too but with its atoms arranged differently, lies 64 meV per atom below the crystal."], "values": {"mean_charges_e": {"Ba": 1.23, "Mg": 0.93, "Ag": -1.54}, "mean_basin_volumes_Å3": {"Ba": 30.6, "Mg": 15.6, "Ag": 37.7}}, "structure": {"cell": {"a": 5.107, "c": 10.527}, "sites": [["Ba", "2a", 0, 0, 0], ["Mg", "4e", 0, 0, 0.3514], ["Ag", "4d", 0, 0.5, 0.25]], "relaxed_in": "r²SCAN", "starting_structure": "a calculated one from the Alexandria database"}, "ground_state": {"method": "r²SCAN", "program": "our DFT code", "energy_above_hull_meV_per_atom": 78, "magnetic_order": "none"}, "run_times": {"this_property": ["Our DFT code, r²SCAN single point with Bader charges (5 atoms, 800 k-points): 16 s on 4 vCPUs (Intel Xeon)."]}}